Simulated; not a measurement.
{"formula": "Li3Pb", "space_group": "Fm-3m", "property": "optical response and colour of a metal", "method": {"name": "r²SCAN", "program": "dft", "known_error": "In our tests on 21 metals, its reflectance near 633 nm missed the measured one by 4 percentage points in the median, but by 19 to 28 in copper, TiN and AuAl₂, and in an earlier test by 38 in VN."}, "notes": ["The spectrum is that of independent particles, without local fields or spin–orbit coupling. The free electrons' damping isn't calculated, but taken as 0.1 eV. The transitions between bands are smeared by 0.1 eV, and their lifetimes, which would smooth peaks and dips, are left out.", "A reflectance is a flat surface's at normal incidence, and the colour is that of its mirror reflection in daylight. They and ε are means over polarisations. The film is free-standing and has that mean ε, and the sunlight is AM1.5G. The sphere is far smaller than the wavelength, and a value for a range is a mean over photon energy. The dip is the lowest clear local minimum from 390 to 750 nm, and its place is only rough.", "The lowest plasmon is taken as the first energy at which ε₁ rises through zero with an ε₂ under 2, or under 5 if that zero is sharp. The strongest peak of energy loss can lie far higher."], "values": {"unscreened_plasma_energy_of_free_electrons_eV": 5.86, "lowest_plasmon_eV": 2.08, "interband_onset_eV": null, "width_of_clear_window_above_plasmon_eV": 0.57, "reflectance_percent": {"450 nm": 38, "550 nm": 7, "633 nm": 58, "650 nm": 68}, "permittivity_at_633_nm": {"ε1": -1.9, "ε2": 1.2}, "dip_in_reflectance": {"wavelength_nm": 570, "reflectance_percent": 4}, "interband_ε2": {"0.5 eV": 24, "0.75 eV": 15, "1 eV": 6.5, "1.25 eV": 2.7, "1.5 eV": 1.5, "2 eV": 0.75, "3 eV": 25, "5 eV": 4.4}, "plasmonic_quality_−ε1/ε2_at_633_nm": 1.5, "colour_CIELAB": {"L*": 47, "a*": 54, "b*": -33, "C*": 64}, "sunlight_absorbed_by_an_opaque_piece_percent": 35, "daylight_through_a_10_nm_film_percent": 87, "absorption_of_a_small_sphere_in_water_um2_per_um3": {"400 to 700 nm": 22, "700 to 1350 nm": 8.2}, "mean_interband_ε2_from_800_to_2500_nm": 8.6}, "structure": {"cell": {"a": 6.665}, "sites": [["Li", "4a", 0, 0, 0], ["Li", "8c", 0.25, 0.25, 0.25], ["Pb", "4b", 0.5, 0.5, 0.5]], "relaxed_in": "r²SCAN", "starting_structure": "a measured one from the Crystallography Open Database"}, "ground_state": {"method": "r²SCAN", "program": "dft", "energy_above_hull_meV_per_atom": 1, "magnetic_order": "none"}, "notes_on_the_results": {"notes": ["With the transitions between bands, the lowest plasmon lies at 2.08 eV, where the mean ε₁ rises through zero and ε₂, with the free electrons' part, is 1.1.", "Up to 8 eV, the mean ε₂ of the transitions between bands has a local peak of 32 at 3.1 eV. It is already over 1 at 0.3 eV, the lowest energy that is looked at, so no onset is given. But it falls under 1 higher up. Counting only energies below 5 eV, it stays there longest from 1.74 eV, and that stretch ends at 2.65 eV. It stays under 1 from the plasmon up to 2.65 eV, which is a clear window of 0.57 eV.", "Between 0.5 and 5 eV, a small sphere of it in water absorbs with its most prominent peak at 1.86 eV, where its cross-section for each volume is 145 μm² per μm³ and ε is −3.5 + 1.4i. The sphere's plasmon needs ε₁ near −3.5 and a small ε₂."]}, "run_times": {"this_property": ["r²SCAN single point with independent-particle optics (4 atoms, 9×9×9 k-mesh, 23 empty bands): 15 s on 4 vCPUs (AMD EPYC)."]}}